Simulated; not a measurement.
{"formula": "C10H11Cl5N2Re", "space_group": "P2_1/m", "property": "refractive index and optical absorption", "method": {"name": "r²SCAN+rVV10 by independent particles, moved to HSE06's gap, without excitons, local fields, phonons or spin–orbit coupling", "program": "dft", "known_error": "We have no test on magnets, and in our tests on 54 other crystals with direct gaps over 1.2 eV, it missed the refractive index measured below the gap by 3% on average."}, "notes": ["In a magnet one shift for all transitions is crude, and those within an ion's own shell, which colour many such crystals, are missing. If p, d or f levels of Re form a band edge, spin–orbit coupling mixes them, which can brighten a weak or forbidden transition, though not one that parity forbids, and can shrink the spread between polarisations.", "Spin–orbit coupling, which is left out, may change the gap and this spectrum.", "The onsets share the error of HSE06's gap. In our one test on a magnet of a 4d or 5d metal HSE06's gap was about 2 eV wider than the measured one, and in 44 magnetic insulators of 3d metals it missed by 0.7 eV on average.", "The remaining notes are on the crystal's structure and ground state.", "Without a U, the gap in r²SCAN+rVV10 of a compound with moments on an open d shell can be several times too narrow.", "With spin–orbit coupling a gap in r²SCAN+rVV10 is usually too narrow, so it needn't be nearer the real one than the gap without.", "The magnetic orders were compared without spin–orbit coupling, which is strong on Re, and can change which is lowest.", "r²SCAN+rVV10 can choose the wrong magnetic order, or give one to a crystal that really has none."], "caution": "Some of these results are doubtful; see the notes after them.", "structure": {"cell": {"a": 7.158, "b": 6.889, "c": 15.051, "beta": 103.03}, "sites": [["N", "2e", 0.151, 0.25, 0.3456], ["N", "2e", 0.324, 0.25, 0.9025], ["H", "2e", 0.0608, 0.25, 0.2824], ["H", "2e", 0.1261, 0.25, 0.9839], ["H", "2e", 0.1337, 0.25, 0.5643], ["H", "2e", 0.3687, 0.25, 0.1289], ["H", "2e", 0.3845, 0.25, 0.2865], ["H", "2e", 0.4878, 0.25, 0.58], ["H", "2e", 0.5437, 0.25, 0.8331], ["H", "2e", 0.618, 0.25, 0.4388], ["H", "2e", 0.7172, 0.25, 0.1251], ["H", "2e", 0.8021, 0.25, 0.9723], ["H", "2e", 0.9212, 0.25, 0.406], ["Re", "2e", 0.105, 0.25, 0.7798], ["C", "2e", 0.0757, 0.25, 0.4193], ["C", "2e", 0.195, 0.25, 0.505], ["C", "2e", 0.2771, 0.25, 0.9844], ["C", "2e", 0.3401, 0.25, 0.3505], ["C", "2e", 0.3922, 0.25, 0.5129], ["C", "2e", 0.4143, 0.25, 0.0651], ["C", "2e", 0.4654, 0.25, 0.4348], ["C", "2e", 0.511, 0.25, 0.8998], ["C", "2e", 0.6069, 0.25, 0.0627], ["C", "2e", 0.6546, 0.25, 0.9784], ["Cl", "2e", 0.8599, 0.25, 0.6451], ["Cl", "4f", 0.0558, 0.5082, 0.156], ["Cl", "4f", 0.2798, 0.0097, 0.7217]], "relaxed_in": "r²SCAN+rVV10", "starting_structure": "a measured one from the Crystallography Open Database"}, "values": {"refractive_index_at_long_wavelengths": 1.84, "electronic_permittivity": 3.39, "refractive_index_at_589_nm": 1.89, "refractive_index_at_589_nm_by_polarisation": {"along b": 1.77, "at 43° from c": 1.94, "at 30° from a": 1.96}, "birefringence_at_long_wavelengths": 0.18, "birefringence_at_589_nm": 0.189, "abbe_number": 20, "onset_of_direct_absorption_at_1_per_μm_eV": 3.1, "onset_above_band_gap_eV": 0.17, "onset_of_direct_absorption_at_10_per_μm_eV": 4.41, "direct_absorption_at_589_nm_per_μm": 0, "efficiency_of_an_ideal_solar_cell_0.5_μm_thick_by_direct_absorption_percent": 2.4}, "ground_state": {"method": "r²SCAN+rVV10", "program": "dft", "energy_above_hull_meV_per_atom": 181, "magnetic_order": "antiferromagnetic"}, "notes_on_the_results": {"notes": ["Every transition is moved up by 1.09 eV, which makes the least direct gap 2.93 eV, as in HSE06. That is also its band gap, to within 0.02 eV.", "The transition across r²SCAN+rVV10's least direct gap is forbidden or nearly so: its Kane energy 2|p|²/m is under 0.01 eV. The first transition at that point whose mean Kane energy is 1 eV or more lies 1.94 eV higher.", "Some polarisation reaches 1 per μm at 3.07 eV, but from 3.37 to 3.64 eV none does, and only at 3.66 eV do they all. The first polarisation lies at 53° from b and the last at 15° from a, 79° apart. In between, the strongest absorption falls back to 0.20 per μm, at 3.39 eV.", "Up to 10 eV, the mean ε₂, smoothed by 0.1 eV, has 6 peaks, of which the lowest in energy and the most prominent are 0.33 at 3.3 eV, 3.4 at 5.1 eV, 4.5 at 6.7 eV and 3.1 at 7.9 eV.", "Sunlight (AM1.5G) offers 2.3 mA/cm² above the band gap of 2.92 eV, of which a film 500 nm thick on a mirror, with no reflection at its front, absorbs 1.0. With only the radiative loss of a perfect absorber with that gap, a film's efficiency would be 2.4%.", "A weaker band lies below the main absorption, and the onset at 1 per μm may be either's.", "The remaining notes are on the crystal's structure and ground state.", "The ground state's band edges weren't searched for again with spin–orbit coupling, so its gap with that may be too wide."]}, "run_times": {"this_property": ["HSE06 single point with band energies (116 atoms, 4 k-points, bands at 3 k-points, spin-polarised): 2.7 min on 32 vCPUs (Intel Xeon).", "r²SCAN+rVV10 single point with independent-particle optics (116 atoms, 30 k-points, 561 bands, k·p interpolation between the k-points, spin-polarised): 9.2 min on 16 vCPUs (Intel Xeon).", "r²SCAN+rVV10 single point with independent-particle optics (116 atoms, 30 k-points, 1 k-point for the optics, 177 empty bands, spin-polarised): 13 min on 16 vCPUs (Intel Xeon).", "Together these used 7.4 vCPU-hours."]}}